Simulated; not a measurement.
{"formula": "Rb3Ca2UO6", "space_group": "C2/m", "property": "orbital make-up of the electronic states", "method": {"name": "r²SCAN+U (U = 1 eV on uranium), with Löwdin's projections of the states", "program": "dft", "known_error": "We haven't tested it with a U on an f shell, and without a U another choice of orbitals often changes a share by 10 to 60% of itself, and typically moves a centre by 0.1 eV, or by 0.3 for an early metal's d and 0.7 for a metal's p."}, "notes": ["The DFT code projects the states on free atoms' orbitals, made orthogonal by Löwdin's method, and our own script averages over energy, so counts and shares are approximate.", "A shell's centre is the mean energy of the middle 80% of its filled states, over all its element's atoms, and its marks are the means around their 10% and 90% points. Its count includes its share of the bonds, so a formally empty shell has one too.", "What a shell has below the lowest energy that is counted, as in the 2s bands of N, O and F, is left out, so its count can be short.", "Energies are from the valence-band top, and states are counted down to −12 eV, or −17 for Rb 4p. A shell may have gaps between its marks, so its centre is a mean and needn't be a level. Weight in a distant band can pull a mark far out, and the centre too.", "The U lowers the filled states of the shell that it acts on and raises the empty ones, so these figures depend on its size.", "In reality the 5f states of U are much changed by spin–orbit coupling and by correlation, which are left out, so their figures are only a rough guide.", "The shares of the highest filled and the lowest empty state are means over any states that are degenerate with them. Those within 0.3 eV can differ, since a flatter band nearby can outweigh that state.", "The rest of the states lies in shells that aren't named, such as most elements' outer s, or in no orbital, as between the atoms. At the lowest empty state it is so large that the named shells are a poor description. Most metals' empty p shells aren't projected on, so their neighbours' counts and shares take in part of that weight.", "The empty d shell of Ca is projected on for the shares, and not for the counts.", "The d shells of Ca and U are wide enough to take in part of the neighbours' states, so their weight in the filled states can be too high.", "These states are calculated without spin–orbit coupling, which would split Rb 4p.", "The remaining notes are on the crystal's structure and ground state.", "The ground state's moments on uranium are the spins alone, without the orbital moments that spin–orbit coupling brings. The real moments on uranium, and their order, may be quite different, or they may vanish.", "In our tests on UO₂, CeO₂ and CeF₃, the gap in r²SCAN+U was about 1 to 3 eV too narrow (against the measured gaps in Chen and Kaltsoyannis, J. Phys. Chem. C 126, 11426, 2022; Lukens et al., Chemical Science, 2023; and Itoh et al., Journal of Luminescence, 2009).", "With spin–orbit coupling a gap in r²SCAN+U is usually too narrow, so it needn't be nearer the real one than the gap without.", "r²SCAN+U can choose the wrong magnetic order, or give one to a crystal that really has none."], "caution": "The crystal's structure or ground state is in some doubt; see the notes after the results.", "values": {"filled_shells": {"Rb 4p": {"electrons_per_atom": 5.9, "centre_eV": -11.45, "lower_mark_eV": -12.2, "upper_mark_eV": -11.1}, "U 6d": {"electrons_per_atom": 1.7, "centre_eV": -3.58, "lower_mark_eV": -4.0, "upper_mark_eV": -3.0}, "U 5f": {"electrons_per_atom": 2.6, "centre_eV": -1.46, "lower_mark_eV": -2.9, "upper_mark_eV": 0.0}, "O 2p": {"electrons_per_atom": 5.1, "centre_eV": -2.6, "lower_mark_eV": -3.7, "upper_mark_eV": -1.7}}, "shares_within_0.3_eV_of_the_valence_band_top_percent": {"U 5f": 98, "O 2p": 1, "the rest": 1}, "shares_within_0.3_eV_of_the_conduction_band_bottom_percent": {"U 5f": 80, "O 2p": 7, "Ca 3d": 4, "the rest": 8}, "shares_of_the_highest_filled_state_percent": {"U 5f": 98, "O 2p": 1}, "shares_of_the_lowest_empty_state_percent": {"U 5f": 54, "O 2p": 4, "the rest": 42}, "other_spins_edge_below_the_valence_band_top_eV": 1.38, "other_spins_edge_above_the_conduction_band_bottom_eV": 0.14, "top_and_bottom_have_opposite_spins": false}, "structure": {"cell": {"a": 6.075, "b": 10.518, "c": 6.783, "beta": 107.27}, "sites": [["Rb", "2a", 0, 0, 0], ["Rb", "4g", 0, 0.3275, 0], ["Ca", "4h", 0, 0.1665, 0.5], ["U", "2d", 0, 0.5, 0.5], ["O", "4i", 0.2555, 0, 0.6804], ["O", "8j", 0.212, 0.3475, 0.678]], "relaxed_in": "r²SCAN+U (U = 1 eV on uranium)", "starting_structure": "a calculated one from the Alexandria database"}, "ground_state": {"method": "r²SCAN+U", "program": "dft", "energy_above_hull_meV_per_atom": 0, "magnetic_order": "ferromagnetic", "kind_of_order_is_decided_in_this_method": false}, "notes_on_the_results": {"notes": ["The highest energy at which Rb 4p holds most of the states is −10.84 eV, and the next band begins 6.70 eV above that.", "The remaining notes are on the crystal's structure and ground state.", "The magnetic order is undecided, since the lowest states are too close to rank with confidence.", "The gap depends on the order: in r²SCAN+U and on the same k-points, another state, with opposed spins and no net moment, has a gap that is 0.09 eV wider.", "The electrons with a U may settle in several states, and this is the lowest that a search found in this cell."]}, "run_times": {"this_property": ["r²SCAN+U single point with density of states, 2 runs (12 atoms, 100 k-points, 1,089-point k-mesh for the density of states, spin-polarised): 83 s to 1.7 min each on 16 vCPUs (Intel Xeon).", "Of these, the runs added for the analysis of the shells (methods run: r²SCAN+U) used 22 vCPU-minutes.", "Of these, the runs added for the analysis of the band edges (methods run: r²SCAN+U) used 27 vCPU-minutes.", "A calculation may also rest on runs that weren't added for it."]}}